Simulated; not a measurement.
{"formula": "Hf3CoAl3Si2", "space_group": "P-62m", "property": "magnetic moments under pressure", "method": {"name": "r²SCAN, from cells of slightly less and more volume with the shape and atoms relaxed, at 0 K", "program": "dft", "known_error": "In our tests of r²SCAN on three strongly magnetic metals, the net moment's fall with pressure was within 12% of the measured one in two of them, but three times too small in YFe₂, and in 29 crystals whose d ln m/d ln V was 1 or more, another meta-GGA found no magnetic order in half, and typically differed by a factor of two in the rest."}, "notes": ["The values leave out spin–orbit coupling.", "The remaining notes are on the crystal's structure and ground state.", "r²SCAN puts the magnetic metals Cr, Fe and Co too low in energy beside many of their compounds, so one that has been made can seem unstable, most of all where that element is among its competing phases.", "r²SCAN can give a metal moments that are too large, or that the real one lacks, and can choose the wrong order."], "values": {"log_moment_slope_with_log_volume": 1.75, "hydrostatic_bulk_modulus_GPa": 143}, "structure": {"cell": {"a": 6.585, "c": 3.829}, "sites": [["Hf", "3f", 0.3965, 0, 0], ["Co", "1a", 0, 0, 0], ["Al", "3g", 0.7616, 0, 0.5], ["Si", "2d", "1/3", "2/3", 0.5]], "relaxed_in": "r²SCAN", "starting_structure": "a calculated one from the Alexandria database"}, "ground_state": {"method": "r²SCAN", "program": "dft", "energy_above_hull_meV_per_atom": 42, "magnetic_order": "ferromagnetic"}, "notes_on_the_results": {"notes": ["With 2% less and more volume (steps of 0.02 in ln V), and the shape and atoms relaxed, in the same magnetic order, the pressure changes by +2.98 and −2.74 GPa, which is a bulk modulus of 143 GPa. Each 1% of volume changes a by 0.34% and c by 0.31%.", "The integral of the spin density's size, which is 0.19 μB per atom, changes by −3.65% when squeezed and by +3.37% when stretched, so d ln m/d ln V is 1.75. The net moment changes by −0.032 and +0.028 μB per formula unit."]}, "run_times": {"this_property": ["r²SCAN relaxation in a fixed cell, 5 runs (9 atoms, 832 k-points, spin-polarised): from 17 s (3 steps) to 28 s (4 steps) on 16 vCPUs, summing to 1.9 min."]}}